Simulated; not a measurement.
{"formula": "Nd(OH)2Cl", "space_group": "P2_1/m", "property": "large polarons", "method": {"name": "r²SCAN, by Fröhlich's model and Feynman's solution of it, from the band masses, the Born charges and the vibrations at Γ", "program": "our DFT code", "known_error": "In our tests on six simple semiconductors and halides, the electrons' coupling lay within 20% of the value that follows from measurements in five (listed by Devreese, arXiv:cond-mat/0004497) and was half of it in CuCl (whose measured phonon we took from memory), and holes, edges of d or f bands and compounds of Pb, Bi or Po weren't tested; none of those tests used our PAW files with 4f in the core."}, "notes": ["With 4f held in the core, the band edges are those of the other electrons, and the real crystal may have a 4f level between them.", "Masses are in electron masses, at the polar phonons' energy from each band edge, and α is the Fröhlich coupling. The model leaves out short-range forces, which can trap a carrier whatever its α.", "The remaining notes are on the crystal's structure and ground state.", "Nd is calculated as trivalent, with its 4f electrons held in the core, so their moment and levels are left out. Its PAW file is pslibrary's, regenerated with an added f projector that was set by agreement with VASP.", "The gap in r²SCAN is usually too narrow, but the 4f levels that are left out, above all Pr's and Tb's, can really lie inside a wide gap, and make the real one narrower still."], "structure": {"cell": {"a": 6.226, "b": 3.889, "c": 6.863, "beta": 113.37}, "sites": [["Nd", "2e", 0.188, 0.25, 0.3655], ["O", "2e", 0.0754, 0.25, 0.6654], ["O", "2e", 0.6008, 0.25, 0.419], ["H", "2e", 0.202, 0.25, 0.8041], ["H", "2e", 0.6128, 0.25, 0.2831], ["Cl", "2e", 0.747, 0.25, 0.9412]], "relaxed_in": "r²SCAN", "starting_structure": "a measured one from the Crystallography Open Database"}, "values": {"electron_frohlich_coupling": 3.26, "electron_polaron_binding_meV": 160, "electron_polaron_mass_m_e": 2.0, "hole_frohlich_coupling": 4.1, "hole_polaron_binding_meV": 201, "hole_polaron_mass_m_e": 4.6, "mean_longitudinal_polar_phonon_meV": 47}, "ground_state": {"method": "r²SCAN", "program": "our DFT code", "energy_above_hull_meV_per_atom": 0, "magnetic_order_without_4f_moments": "none"}, "notes_on_the_results": {"notes": ["ε∞ is 3.36 and ε₀ is 9.43, and 1/ε∞ − 1/ε₀, as a mean over directions, is 0.191. The longitudinal polar modes that screen most lie between 22 and 92 meV. One mean stands for them only roughly.", "Electrons, at Γ: the conductivity mass is 0.94, and α uses ⟨√m⟩² = 0.93. Summed over the polar modes, α is 3.26, and with a mean phonon of 47 meV the length √(ħ/2mω) is 9.3 Å. The polaron is bound by 160 meV, and its mass is 2.0.", "Holes, at Γ: the conductivity mass is 1.5, and α uses ⟨√m⟩² = 1.5. Summed over the polar modes, α is 4.10, and with a mean phonon of 46 meV the length √(ħ/2mω) is 7.5 Å. The polaron is bound by 201 meV, and its mass is 4.6. With the band's anisotropy, the coupling adds to the polaron's mass, to first order, as α = 4.75 would in a round band. By direction and band, the masses run from about 0.53 to 2.7 or more, so one mass stands for them only roughly. The band is no ellipsoid, and by a rough estimate its warping could change the polaron's mass by a tenth to a fifth.", "Each band within 0.12 eV of an edge is calculated out to 0.4 Å⁻¹ from it, and interpolated smoothly between the calculated directions. The conductivity mass is from the carriers' mean squared speed in those bands, by Boltzmann's weights. Their kT is set to two fifths of the phonons' energy, so that a parabolic band's current would be carried at that energy.", "For the coupling and the range of masses, a band is taken as a parabola in each direction, which understates α and the polaron's mass where it flattens further out. Where it doesn't reach the phonons' energy, the parabola is fitted where it comes nearest to that, and is rough. In the coupling, a split-off band counts by its Boltzmann factor at 300 K, or is left out if it's over 0.04 eV away and flat in some direction. A polaron's mass is the conductivity mass times the factor that Feynman's whole solution gives for the ellipsoid that best fits its band.", "The remaining notes are on the crystal's structure and ground state.", "An estimate puts this formula's other structure higher. It rests on a stored DFT result in VASP's r²SCAN, shifted by a fit to the scale of our DFT code's r²SCAN. Only the shift depends on a structure that a learned potential relaxed."]}, "run_times": {"this_property": ["Our DFT code, r²SCAN DFPT Γ-point phonons, permittivity and Born charges with their ground state (12 atoms, 60 k-points, 144-point k-mesh for the field's response in a reduced basis, 600-point k-mesh for the sum of the electric susceptibility): 2.4 min on 16 vCPUs (AMD EPYC).", "Our DFT code, r²SCAN single point with band energies (12 atoms, 60 k-points, bands at 105 k-points): 13 s on 4 vCPUs (AMD EPYC).", "Together these used 40 vCPU-minutes."]}}